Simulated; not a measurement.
{"series": "Core levels of the products of the adsorption of the methylchlorosilanes on bare monoclinic HfO₂(001)", "what_changes": "the number of Cl", "about": "These values are gathered from the members' own records, and the series may have further members that aren't given here. A pair of members is compared in the methods that have both. The methods disagree on it if two put it in opposite orders, each by more than any stated margin, and it's otherwise too close to tell if one is within that margin. Signs are counted likewise. A percentage is null where the mean size is within the margin. Agreement between methods doesn't show that they're right.", "quantities": [{"quantity": "Si 2p3/2 binding energy from the clean face's vacuum level, in eV", "methods_and_checks": ["Plane-wave PAW DFT in VASP 6.6.1, as the difference of total energies with and without a core hole, corrected on a surface for the hole's periodic images. Each functional takes the same structure, which r²SCAN+rVV10 in our DFT code relaxed, mostly from a learned potential's proposal. Each element's binding energies are tied to one measured line, so the functionals' agreement on their size shows little, and it's their changes between members that test them. The runs have a frozen core, and on our test molecules r²SCAN's 2p shifts of Al, Si, P and S were on average 6 to 7% larger than all-electron PySCF's, by up to 0.6 eV, and some metals' were off by as large a share or more. A small shift whose initial- and final-state parts nearly cancel can be off by a larger one. A member with unlike atoms of an element gives the sort that its note names. Unless the quantity names an element, that atom can be of another element from one member to the next, as the one that binds comes first. Outside metals each face has its own zero, its vacuum level, so a change of binding energy between faces includes that of their potentials, and spectra wouldn't show it as it stands. Members can differ in their site and coverage, and their own records have the known errors."], "members": [{"member": "SiMe3Cl", "note": "2p3/2 of Si in C3H9Si, bonded to 3 C, and to O of the surface; its sort is unchecked against measurements", "r²SCAN": 106.18, "HSE06": 106.2, "PBEsol": 106.14}, {"member": "SiCl4", "note": "2p3/2 of Si in Cl3Si, bonded to 3 Cl, and to O of the surface; its own record has a doubt; its sort is unchecked against measurements", "r²SCAN": 109.13, "HSE06": 109.21, "PBEsol": 108.91}], "agreement": {"margin": 0.1, "all methods": {"on_each_member's_sign": {"agree": 2, "disagree": 0}, "on_each_pair's_order": {"agree": 1, "disagree": 0}}, "HSE06 against r²SCAN": {"on_each_member's_sign": {"agree": 2, "disagree": 0}, "on_each_pair's_order": {"agree": 1, "disagree": 0}, "mean_difference": 0.05, "mean_absolute_difference_as_percent_of_the_mean_size": 0.0, "mean_absolute_difference_in_changes_between_members_as_percent_of_their_mean_size": 2.0}, "PBEsol against r²SCAN": {"on_each_member's_sign": {"agree": 2, "disagree": 0}, "on_each_pair's_order": {"agree": 1, "disagree": 0}, "mean_difference": -0.13, "mean_absolute_difference_as_percent_of_the_mean_size": 0.1, "mean_absolute_difference_in_changes_between_members_as_percent_of_their_mean_size": 6.1}}}, {"quantity": "shift of the named atom's line from the free molecule's, in eV", "methods_and_checks": ["Plane-wave PAW DFT in VASP 6.6.1, as the difference of total energies with and without a core hole, corrected on a surface for the hole's periodic images. Each functional takes the same structure, which r²SCAN+rVV10 in our DFT code relaxed, mostly from a learned potential's proposal. Each element's binding energies are tied to one measured line, so the functionals' agreement on their size shows little, and it's their changes between members that test them. The runs have a frozen core, and on our test molecules r²SCAN's 2p shifts of Al, Si, P and S were on average 6 to 7% larger than all-electron PySCF's, by up to 0.6 eV, and some metals' were off by as large a share or more. A small shift whose initial- and final-state parts nearly cancel can be off by a larger one. A member with unlike atoms of an element gives the sort that its note names. Unless the quantity names an element, that atom can be of another element from one member to the next, as the one that binds comes first. Outside metals each face has its own zero, its vacuum level, so a change of binding energy between faces includes that of their potentials, and spectra wouldn't show it as it stands. Members can differ in their site and coverage, and their own records have the known errors."], "members": [{"member": "SiMe3Cl", "note": "2p3/2 of Si in C3H9Si, bonded to 3 C, and to O of the surface; counted from free SiMe3Cl's Si bonded to 3 C and Cl; its sort is unchecked against measurements", "r²SCAN": -0.73, "HSE06": -0.74, "PBEsol": -0.75}, {"member": "SiCl4", "note": "2p3/2 of Si in Cl3Si, bonded to 3 Cl, and to O of the surface; counted from free SiCl4's Si bonded to 4 Cl; its own record has a doubt; its sort is unchecked against measurements", "r²SCAN": -1.07, "HSE06": -1.07, "PBEsol": -1.08}], "agreement": {"margin": 0.1, "all methods": {"on_each_member's_sign": {"agree": 2, "disagree": 0}, "on_each_pair's_order": {"agree": 1, "disagree": 0}}, "HSE06 against r²SCAN": {"on_each_member's_sign": {"agree": 2, "disagree": 0}, "on_each_pair's_order": {"agree": 1, "disagree": 0}, "mean_difference": -0.005, "mean_absolute_difference_as_percent_of_the_mean_size": 0.6, "mean_absolute_difference_in_changes_between_members_as_percent_of_their_mean_size": 2.9}, "PBEsol against r²SCAN": {"on_each_member's_sign": {"agree": 2, "disagree": 0}, "on_each_pair's_order": {"agree": 1, "disagree": 0}, "mean_difference": -0.015, "mean_absolute_difference_as_percent_of_the_mean_size": 1.7, "mean_absolute_difference_in_changes_between_members_as_percent_of_their_mean_size": 2.9}}}, {"quantity": "Cl 2p3/2 binding energy from the clean face's vacuum level, in eV", "methods_and_checks": ["Plane-wave PAW DFT in VASP 6.6.1, as the difference of total energies with and without a core hole, corrected on a surface for the hole's periodic images. Each functional takes the same structure, which r²SCAN+rVV10 in our DFT code relaxed, mostly from a learned potential's proposal. Each element's binding energies are tied to one measured line, so the functionals' agreement on their size shows little, and it's their changes between members that test them. The runs have a frozen core, and on our test molecules r²SCAN's 2p shifts of Al, Si, P and S were on average 6 to 7% larger than all-electron PySCF's, by up to 0.6 eV, and some metals' were off by as large a share or more. A small shift whose initial- and final-state parts nearly cancel can be off by a larger one. A member with unlike atoms of an element gives the sort that its note names. Unless the quantity names an element, that atom can be of another element from one member to the next, as the one that binds comes first. Outside metals each face has its own zero, its vacuum level, so a change of binding energy between faces includes that of their potentials, and spectra wouldn't show it as it stands. Members can differ in their site and coverage, and their own records have the known errors."], "members": [{"member": "SiMe3Cl", "note": "2p3/2 of Cl, bonded to 2 Hf of the surface; its sort is unchecked against measurements", "r²SCAN": 204.34, "HSE06": 204.36, "PBEsol": 204.37}, {"member": "SiCl4", "note": "2p3/2 of Cl, bonded to 2 Hf of the surface; its own record has a doubt; its sort is unchecked against measurements", "r²SCAN": 204.72, "HSE06": 204.73, "PBEsol": 204.72}], "agreement": {"margin": 0.1, "all methods": {"on_each_member's_sign": {"agree": 2, "disagree": 0}, "on_each_pair's_order": {"agree": 1, "disagree": 0}}, "HSE06 against r²SCAN": {"on_each_member's_sign": {"agree": 2, "disagree": 0}, "on_each_pair's_order": {"agree": 1, "disagree": 0}, "mean_difference": 0.015, "mean_absolute_difference_as_percent_of_the_mean_size": 0.0, "mean_absolute_difference_in_changes_between_members_as_percent_of_their_mean_size": 2.6}, "PBEsol against r²SCAN": {"on_each_member's_sign": {"agree": 2, "disagree": 0}, "on_each_pair's_order": {"agree": 1, "disagree": 0}, "mean_difference": 0.015, "mean_absolute_difference_as_percent_of_the_mean_size": 0.0, "mean_absolute_difference_in_changes_between_members_as_percent_of_their_mean_size": 7.9}}}, {"quantity": "shift from the substrate's own line, of a surface atom that the species has changed, in eV", "methods_and_checks": ["Plane-wave PAW DFT in VASP 6.6.1, as the difference of total energies with and without a core hole, corrected on a surface for the hole's periodic images. Each functional takes the same structure, which r²SCAN+rVV10 in our DFT code relaxed, mostly from a learned potential's proposal. Each element's binding energies are tied to one measured line, so the functionals' agreement on their size shows little, and it's their changes between members that test them. The runs have a frozen core, and on our test molecules r²SCAN's 2p shifts of Al, Si, P and S were on average 6 to 7% larger than all-electron PySCF's, by up to 0.6 eV, and some metals' were off by as large a share or more. A small shift whose initial- and final-state parts nearly cancel can be off by a larger one. A member with unlike atoms of an element gives the sort that its note names. Unless the quantity names an element, that atom can be of another element from one member to the next, as the one that binds comes first. Outside metals each face has its own zero, its vacuum level, so a change of binding energy between faces includes that of their potentials, and spectra wouldn't show it as it stands. Members can differ in their site and coverage, and their own records have the known errors."], "members": [{"member": "SiMe3Cl", "note": "4f7/2 of surface Hf bonded to 4 O, and to Cl of the species; its sort is unchecked against measurements", "r²SCAN": 0.0, "HSE06": 0.01, "PBEsol": 0.02}, {"member": "SiCl4", "note": "4f7/2 of surface Hf bonded to 5 O, and to Cl of the species; its own record has a doubt; its sort is unchecked against measurements", "r²SCAN": -0.17, "HSE06": -0.18, "PBEsol": -0.15}], "agreement": {"margin": 0.1, "all methods": {"on_each_member's_sign": {"agree": 1, "disagree": 0, "too_close_to_tell": 1}, "on_each_pair's_order": {"agree": 1, "disagree": 0}}, "HSE06 against r²SCAN": {"on_each_member's_sign": {"agree": 1, "disagree": 0, "too_close_to_tell": 1}, "on_each_pair's_order": {"agree": 1, "disagree": 0}, "mean_difference": 0.0, "mean_absolute_difference_as_percent_of_the_mean_size": null, "mean_absolute_difference_in_changes_between_members_as_percent_of_their_mean_size": 11.8}, "PBEsol against r²SCAN": {"on_each_member's_sign": {"agree": 1, "disagree": 0, "too_close_to_tell": 1}, "on_each_pair's_order": {"agree": 1, "disagree": 0}, "mean_difference": 0.02, "mean_absolute_difference_as_percent_of_the_mean_size": null, "mean_absolute_difference_in_changes_between_members_as_percent_of_their_mean_size": 0.0}}}]}